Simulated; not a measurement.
{"formula": "LaMg3Bi3", "space_group": "R-3", "property": "point defect", "of": {"defect": "interstitial La"}, "method": {"name": "HSE06 supercell at one k-point, with the atoms held where r²SCAN+rVV10 left them after a search in PBEsol, and corrected for its size", "program": "VASP 6.6.1, with our DFT code for the band gap and the permittivities, our DFT code for the step to the valence-band top, and pydefect 0.10.1 for the correction", "known_error": "This sort of defect wasn't checked systematically, but donors' levels deeper than 0.1 eV were 0.3 eV from measured ones on average, and anion vacancies' 0.5 eV. Any check of this hybrid's levels against measurement, here or in the notes, used r²SCAN's step from the supercell's highest filled level to the valence-band top. None was repeated with the hybrid's own step, which is used here. That step is calculated in our DFT code, and is taken to be the same in VASP."}, "notes": ["Charges from +3 to −3 were calculated, in a supercell of 56 atoms whose images lie 12.2 Å apart. There, at one mean-value k-point, away from Γ, VASP relaxed 20 defect structures with PBEsol, and then, with r²SCAN+rVV10, the best at each charge that the defect held. A relaxation stops, often at its first step in the second functional, once it is predicted to gain under 4 meV more in the first or 8 meV in the second, and that gain is counted. One that runs out of steps may have up to 50 meV left. The size correction (after Kumagai and Oba) uses a static permittivity of 18 to 24 by axis.", "Each charge's spin was chosen at a k-point that splits degenerate levels, and in PBEsol unless another came close there, so a higher one may be the true one. Only its likeliest places were calculated, so a lower one may have been missed. Only the nearest neighbours are listed, so longer bonds may be left out.", "The remaining notes are on the crystal's structure and ground state.", "Without spin–orbit coupling, the gap in r²SCAN+rVV10 of a compound of Pb, Bi or Po can be far wider than the real one, as it is in PbTe and Bi₂Te₃.", "With spin–orbit coupling a gap in r²SCAN+rVV10 is usually too narrow, so it needn't be nearer the real one than the gap without."], "caution": "Some of these results are doubtful; see the notes after them.", "values": {"host_band_gap_eV": 1.04, "stable_charges": [3, 2, 1, 0], "transition_levels": [{"charges": "+3/+2", "above_valence_band_eV": null, "below_conduction_band_eV": null}, {"charges": "+2/+1", "above_valence_band_eV": null, "below_conduction_band_eV": null}, {"charges": "+1/0", "above_valence_band_eV": null, "below_conduction_band_eV": null}]}, "structure": {"cell": {"a": 8.25, "c": 22.95}, "sites": [["La", "6c", 0, 0, 0.1663], ["Mg", "18f", 0.0022, 0.3343, 0.6235], ["Bi", "18f", 0.0014, 0.3319, 0.42]], "relaxed_in": "r²SCAN+rVV10", "starting_structure": "a guess, made by putting other elements into another crystal's structure, and relaxing or resizing it with learned potentials"}, "ground_state": {"method": "r²SCAN+rVV10", "program": "our DFT code", "energy_above_hull_meV_per_atom": 0, "magnetic_order": "none"}, "notes_on_the_results": {"notes": ["VASP then ran HSE06 on six of the defect's structures and on the perfect cell, with the atoms held. Those are the states that were stable in r²SCAN or might become so, with any other spin that lay lowest in PBEsol but that neither of the two could hold, and the hybrid hasn't tested any other charge. The valence-band top is the perfect cell's highest level, moved by HSE06's own step from its k-point to the true top, and the gap of 1.0 eV is HSE06's by our DFT code. These values leave out spin–orbit coupling, which narrows the ground state's gap by 0.48 eV. The step from the perfect cell's highest filled level to the valence-band top is 0.21 eV, by two HSE06 runs in our DFT code on r²SCAN+rVV10's structures: the perfect supercell at its one k-point, and the crystal's own cell on a k-mesh. Having only one k-point shifts that level, usually downwards through the exact exchange, and counting the step from it cancels that error.", "A carrier is widely spread in the hybrid. In so small a cell its exchange with itself and the size correction then make its level too deep, so that isn't settled.", "As the Fermi level rises through the gap, the defect's charge goes from +3 to +2, then +1, then 0. (+3/+2) isn't settled, and came out 0.62 eV above the valence-band top and 0.42 eV below the conduction-band bottom. (+2/+1) isn't settled, and came out 0.76 eV above the valence-band top and 0.29 eV below the conduction-band bottom. (+1/0) isn't settled, and came out 0.87 eV above the valence-band top and 0.17 eV below the conduction-band bottom. No negative state was found to be stable in the gap (though the crossing (0/−1) lies only 0.02 eV inside the conduction band).", "Counting from the valence-band top, the study from r²SCAN+rVV10's energies, in the same gap, has (+3/+2) at 0.68 eV; (+2/+1) at 0.81 eV; (+1/0) at 0.94 eV.", "At a charge of +3, it has 6 Bi at 3.32 Å and 2 Mg at 4.03 Å. At a charge of +2, with one unpaired electron, it has 6 Bi at 3.33 to 3.36 Å and 6 Mg at 4.01 to 4.05 Å. At a charge of +1, with two unpaired electrons and 31% of the atoms' spin on one La, it has 6 Bi at 3.38 Å and 6 Mg at 4.01 Å. At a charge of 0, with three unpaired electrons, it has 6 Bi at 3.39 Å and 6 Mg at 4.01 Å.", "At a charge of +2, +1 and 0 a carrier has a wide orbital, which in so small a cell gains up to 0.07 eV too much by exchange with itself, so it may be bound that much less.", "Where La has a partly filled d or f shell, its levels are less sure, since its structures and spins come from semilocal functionals, and a hybrid too can misplace such a shell. Much of the conduction-band bottom lies on La, whose 4f levels r²SCAN+rVV10 misplaces, so the defect's levels are less sure than usual."]}, "run_times": {"this_property": ["Our DFT code, r²SCAN single point, 2 runs (14 atoms): 7 s (25 k-points) and 18 s (98 k-points) on 4 vCPUs (AMD EPYC).", "Our DFT code, r²SCAN single point with band energies, 2 runs (14 atoms, 25 k-points): 8 s (bands at 32 k-points) and 15 s (bands at 44 k-points) on 16 vCPUs (AMD EPYC).", "Our DFT code, r²SCAN single point with band energies (14 atoms, 25 k-points, bands at 15 k-points): 11 s on 4 vCPUs (AMD EPYC).", "Our DFT code, HSE06 single point with band energies (14 atoms, 50 k-points, bands at 1 k-point): 2.5 min on 16 vCPUs (AMD EPYC).", "Our DFT code, r²SCAN single point with band energies (14 atoms, 50 k-points, bands at 4 k-points): 26 s on 4 vCPUs (Intel Xeon).", "Our DFT code, r²SCAN DFPT Γ-point phonons, permittivity and Born charges with their ground state (14 atoms, 4×4×4 k-mesh, 6×6×6 k-mesh for the density and further k-points of its own for the field's response): 3.4 min on 16 vCPUs (AMD EPYC).", "pydefect, finite-size charge corrections, 32 runs: 2 to 3 s each on 4 vCPUs, summing to 74 s.", "Our DFT code, HSE06 single point of the perfect supercell for the step to the valence-band top (56 atoms, 1 k-point): 94 s on 16 vCPUs (Intel Xeon).", "Our DFT code, HSE06 single point with band edges for the step to the valence-band top (14 atoms, 64 k-points): 80 s on 16 vCPUs (Intel Xeon).", "Its runs, timed or not, include those on the perfect crystal, and the semilocal search for the defect's structures."]}}